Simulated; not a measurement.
{"formula": "Ba3PbI2", "space_group": "C2/c", "property": "electric field gradients and quadrupole couplings", "method": {"name": "r²SCAN+rVV10", "program": "dft", "known_error": "In our tests on 74 crystals, 83 quadrupole couplings of various elements lay typically 10% from the measured ones, and within 25% four times in five, though small ones can be far off."}, "notes": ["The gradients are for atoms at rest. Vzz is the tensor's principal value of largest size. A coupling is the size of eQVzz/h, for the isotope's tabulated quadrupole moment Q (Stone, IAEA, INDC(NDS)-0833, 2021). A site's number counts its element's sites in the structure's order.", "Spin–orbit coupling is left out, which can move the gradients at and beside Pb and I. In our tests it moved some heavy elements' by next to nothing, and Bi's in Bi₂Se₃ by over half.", "We haven't compared a gradient at Pb with measurement, so the known error doesn't cover it."], "caution": "Some of these results are doubtful; see the notes after them.", "values": {"sites": {"Ba1": {"Vzz_1e21_V_per_m2": -17.6, "asymmetry": 0.05, "isotope": "137Ba", "quadrupole_coupling_size_MHz": 101, "highest_NQR_line_MHz": 50.3}, "Ba2": {"Vzz_1e21_V_per_m2": 6.92, "asymmetry": 0.92, "isotope": "137Ba", "quadrupole_coupling_size_MHz": 39.5, "highest_NQR_line_MHz": 22.3}, "Pb": {"Vzz_1e21_V_per_m2": -7.02, "asymmetry": 0.26}, "I1": {"Vzz_1e21_V_per_m2": -1.74, "asymmetry": 0.58, "Vzz_axis": "towards a neighbouring Ba", "isotope": "127I", "quadrupole_coupling_size_MHz": 29.0, "highest_NQR_line_MHz": 8.21}, "I2": {"Vzz_1e21_V_per_m2": 2.65, "asymmetry": 0.15, "Vzz_axis": "at 84° to its shortest bond (to Ba)", "isotope": "127I", "quadrupole_coupling_size_MHz": 44.1, "highest_NQR_line_MHz": 13.2}}}, "structure": {"cell": {"a": 8.82, "b": 15.011, "c": 8.709, "beta": 109.58}, "sites": [["Ba", "4c", 0.25, 0.25, 0], ["Ba", "8f", 0.2227, 0.0754, 0.4963], ["Pb", "4e", 0, 0.9072, 0.25], ["I", "4e", 0, 0.2589, 0.25], ["I", "4e", 0, 0.5807, 0.25]], "relaxed_in": "r²SCAN+rVV10", "starting_structure": "a calculated one from the Open Quantum Materials Database"}, "ground_state": {"method": "r²SCAN+rVV10", "program": "dft", "energy_above_hull_meV_per_atom": 0, "magnetic_order": "none"}, "notes_on_the_results": {"notes": ["By Löwdin's projections, I1's p orbital along the axis of Vzz holds 1.76 electrons, and the two across it 1.77 each on average; I2's p orbital along the axis of Vzz holds 1.77 electrons, and the two across it 1.76 each on average. These counts move charge from anions to cations, so they compare only between sites with like neighbours, and to about 0.03 electron. In our tests an imbalance of under 0.2 electron followed the gradient poorly.", "At Ba1, Ba2 and Pb, a coarser mesh of k-points may change the gradient by up to a quarter, or by 0.04 × 10²¹ V/m² where it is small.", "Where the asymmetry is near 1, Vzz's sign and axis say little.", "The remaining notes are on the crystal's structure and ground state.", "The ground state's bands, in r²SCAN+rVV10, touch or overlap only slightly, and that functional can close a real gap.", "Spin–orbit coupling takes the ground state's density of states at the Fermi level from 0.06 to 0.15 per eV per atom."]}, "run_times": {"this_property": ["r²SCAN+rVV10 single point with electric field gradients, 2 runs (12 atoms): 10 s (192 k-points) and 18 s (360 k-points) on 16 vCPUs (AMD EPYC).", "r²SCAN+rVV10 single point (12 atoms, 192 k-points): 42 s on 16 vCPUs (Intel Xeon).", "Together these used 19 vCPU-minutes."]}}